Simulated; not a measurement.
{"material": "amorphous Hf₅₈Ti₃₃Si₉ oxide", "family": "amorphous high-κ oxides", "design": {"base": "Hf", "second": "Si", "second_percent": 9, "third": "Ti", "third_percent": 33, "fourth": null, "fourth_percent": 0, "nitrogen": 0}, "nominal_atomic_percent": {"Hf": 19.33, "O": 66.67, "Si": 3.0, "Ti": 11.0}, "method": "One cell of this glass, which learned potentials quenched from the melt and DFT then relaxed. One cell's values scatter about the glass's. Springs kept the hot anions from pairing. So fast a quench leaves more disorder than a real glass has, and the composition may really crystallise or unmix. VASP then calculated the cells in r²SCAN+rVV10 at one k-point, without spin. A cell counts as relaxed if no force is over 0.15 eV/Å. A learned potential proposes how the ions follow a strain or a field, and directions in which it slides are pinned. That can leave one cell's modulus a fifth too high. The moduli are Voigt's averages, an upper bound. Neighbours are counted within 1.32 times the cation's usual distance to its three nearest anions, and their means are over the cations. The mean bond length averages each kind of bond's median. The formation energy is from the elements' crystals and molecules, whose runs had their own cutoff and k-meshes, with no correction. The electrons' responses are plain r²SCAN's. The spectrum is of independent electrons on a finer mesh, with the empty bands raised by HSE06's shift. Tauc's line is fitted where α is 30,000 to 200,000 per cm, and no gap is given where it ends well below the cells' lowest transitions. The index is at 633 nm, from ε∞ in a finite field, with that spectrum's dispersion.", "check_against_measurements": {"summary": "Against measurements on dense films and bulk glasses of oxides and oxynitrides, this method's mean error, and its root-mean-square error in a change, were: density 1% low and 5% (45 cases); Young's modulus 18% low and 21% (29 cases); index 1% high and 3% (34 cases); dielectric constant κ 3% low and 37% (76 cases); Tauc gap 13% low and 23% (31 cases, and 1 with no value). Over amorphous materials of all sorts, they were 1% high and 2% for 50 bond lengths, and 1% high and 13% for 53 coordination numbers. No formation energy or thermal conductivity was compared.", "properties": {"density": {"bar": "met", "least_change_taken_as_resolved": "12%"}, "Young's modulus": {"bar": "missed, with an error in a change of 21% (23% among films), against a bar of 11% and 64% for predicting no change", "least_change_taken_as_resolved": "26%"}, "refractive index": {"bar": "missed, with an error in a change of 4.1% among films, against a bar of 3.5% and 19% for predicting no change", "least_change_taken_as_resolved": "7%"}, "dielectric constant κ": {"bar": "missed, with an error in a change of 37% (45% among films), against a bar of 15% and 90% for predicting no change", "least_change_taken_as_resolved": "57%"}, "Tauc gap": {"bar": "missed, with an error in a change of 23%, against a bar of 9% and 39% for predicting no change", "least_change_taken_as_resolved": "26%"}, "mean bond length": {"bar": "missed, with an error in a change of 2.7% among films, against a bar of 2% and 22% for predicting no change", "least_change_taken_as_resolved": "4%"}, "mean coordination number": {"bar": "missed, with an error in a change of 13% (15% among films), against a bar of 10% and 69% for predicting no change", "least_change_taken_as_resolved": "17%"}}}, "atoms_in_the_cell": {"Hf": 19, "O": 66, "Si": 3, "Ti": 11}, "density_g_per_cm3": 6.825, "youngs_modulus_gpa": 129.032, "mean_coordination": 5.818, "mean_bond_length_angstrom": 2.016, "formation_energy_ev_per_atom": -3.523, "bulk_modulus_gpa": 108.39, "shear_modulus_gpa": 49.567, "failures": [], "structure_from_the_learned_potential": {"cubic_cell_side_angstrom": 10.746, "positions_angstrom": {"Hf": [[2.773, 6.871, 2.919], [1.409, 7.291, 8.033], [1.2, 3.138, 2.922], [5.959, 0.609, 4.297], [0.555, 9.107, 5.138], [4.313, 7.61, 9.241], [8.981, 0.086, 6.962], [8.653, 7.259, 5.708], [9.533, 0.456, 10.046], [0.857, 10.341, 1.758], [6.006, 0.542, 8.308], [6.934, 5.699, 8.515], [6.001, 3.378, 6.454], [6.923, 3.893, 2.63], [0.611, 2.165, 6.841], [4.449, 1.897, 1.465], [6.133, 7.518, 3.549], [7.108, 2.607, 10.167], [0.699, 5.629, 5.248]], "O": [[8.203, 7.764, 3.718], [5.847, 3.373, 0.888], [4.551, 9.974, 7.631], [4.33, 3.969, 5.549], [2.334, 0.842, 6.624], [5.793, 2.223, 3.042], [5.199, 5.934, 10.074], [8.25, 7.186, 10.147], [9.995, 5.108, 10.464], [7.776, 4.407, 7.025], [4.634, 8.963, 10.736], [3.339, 3.118, 10.62], [9.892, 3.156, 3.972], [2.538, 8.68, 9.08], [7.938, 1.089, 8.626], [7.512, 4.455, 9.824], [1.585, 5.045, 3.528], [10.498, 0.876, 8.129], [2.101, 8.604, 1.779], [5.879, 2.617, 8.419], [4.053, 1.005, 4.596], [9.904, 7.134, 1.369], [0.011, 4.06, 6.388], [3.123, 5.716, 1.296], [6.18, 1.302, 6.237], [2.833, 0.735, 9.21], [4.16, 6.507, 4.422], [9.351, 9.576, 8.656], [0.564, 3.343, 0.99], [1.617, 2.279, 4.843], [5.325, 5.168, 7.42], [0.641, 0.804, 0.01], [10.363, 9.36, 3.221], [2.792, 6.115, 9.275], [6.14, 7.701, 8.381], [8.033, 0.639, 4.027], [10.745, 7.162, 6.421], [1.364, 7.447, 4.263], [1.524, 9.106, 6.931], [5.515, 1.013, 10.392], [0.078, 7.274, 9.459], [6.551, 7.143, 5.63], [7.872, 0.86, 0.65], [7.229, 3.634, 4.699], [4.107, 7.54, 7.038], [6.36, 5.742, 2.769], [4.442, 8.093, 2.564], [8.616, 3.741, 1.6], [9.396, 5.595, 4.846], [2.83, 0.344, 1.304], [6.883, 9.741, 9.721], [0.18, 1.213, 2.75], [5.24, 10.697, 2.104], [8.348, 6.967, 7.661], [9.126, 2.07, 6.159], [5.639, 9.348, 4.809], [2.216, 5.77, 6.615], [7.206, 8.917, 1.775], [9.31, 2.556, 10.185], [7.125, 9.7, 7.168], [1.368, 2.926, 8.57], [3.018, 2.737, 2.495], [9.831, 9.755, 0.793], [1.95, 10.331, 4.199], [10.615, 0.387, 5.547], [9.317, 9.131, 5.816]], "Si": [[9.781, 6.689, 10.547], [2.531, 0.904, 4.97], [9.803, 3.708, 0.478]], "Ti": [[3.662, 5.017, 10.527], [4.013, 5.681, 6.084], [3.78, 9.469, 1.469], [9.672, 1.334, 4.168], [5.622, 8.558, 6.518], [2.749, 10.219, 7.963], [1.882, 2.081, 10.016], [6.58, 10.329, 0.692], [9.057, 8.532, 2.179], [7.931, 8.465, 8.832], [8.909, 3.872, 5.606]]}}, "structure_relaxed_by_dft": {"cubic_cell_side_angstrom": 10.716, "positions_angstrom": {"Hf": [[2.755, 6.851, 2.903], [1.404, 7.277, 7.996], [1.203, 3.136, 2.907], [5.948, 0.589, 4.28], [0.555, 9.094, 5.121], [4.3, 7.605, 9.215], [8.923, 0.103, 6.919], [8.623, 7.25, 5.696], [9.499, 0.434, 9.998], [0.852, 10.305, 1.733], [5.967, 0.534, 8.296], [6.91, 5.678, 8.494], [5.97, 3.356, 6.435], [6.929, 3.871, 2.62], [0.611, 2.162, 6.829], [4.449, 1.899, 1.469], [6.121, 7.501, 3.528], [7.099, 2.593, 10.127], [0.684, 5.626, 5.227]], "O": [[8.187, 7.745, 3.717], [5.856, 3.356, 0.892], [4.521, 9.929, 7.627], [4.293, 3.937, 5.529], [2.331, 0.858, 6.615], [5.799, 2.205, 3.034], [5.181, 5.924, 10.041], [8.228, 7.162, 10.132], [9.995, 5.09, 10.414], [7.742, 4.385, 7.014], [4.629, 8.959, 10.704], [3.348, 3.109, 10.595], [9.869, 3.15, 3.957], [2.526, 8.662, 9.069], [7.9, 1.081, 8.613], [7.509, 4.441, 9.801], [1.565, 5.042, 3.504], [10.46, 0.867, 8.096], [2.089, 8.578, 1.767], [5.841, 2.606, 8.397], [4.056, 1.024, 4.591], [9.891, 7.094, 1.383], [0.012, 4.055, 6.37], [3.103, 5.706, 1.271], [6.183, 1.282, 6.224], [2.837, 0.754, 9.202], [4.142, 6.483, 4.409], [9.318, 9.546, 8.603], [0.595, 3.309, 0.953], [1.607, 2.282, 4.819], [5.301, 5.153, 7.391], [0.643, 0.766, 10.706], [10.335, 9.341, 3.207], [2.776, 6.108, 9.234], [6.12, 7.679, 8.351], [8.022, 0.611, 4.038], [10.704, 7.156, 6.4], [1.36, 7.433, 4.253], [1.514, 9.092, 6.919], [5.501, 1.001, 10.371], [0.083, 7.281, 9.44], [6.525, 7.119, 5.613], [7.848, 0.86, 0.662], [7.21, 3.607, 4.693], [4.072, 7.518, 7.026], [6.353, 5.716, 2.774], [4.422, 8.059, 2.547], [8.628, 3.728, 1.594], [9.357, 5.582, 4.839], [2.818, 0.349, 1.318], [6.882, 9.709, 9.705], [0.199, 1.214, 2.727], [5.225, 10.666, 2.119], [8.328, 6.941, 7.646], [9.107, 2.072, 6.158], [5.605, 9.31, 4.783], [2.196, 5.756, 6.598], [7.163, 8.877, 1.794], [9.297, 2.531, 10.141], [7.087, 9.669, 7.15], [1.38, 2.932, 8.554], [3.026, 2.75, 2.496], [9.776, 9.711, 0.783], [1.958, 10.304, 4.193], [10.591, 0.4, 5.524], [9.287, 9.122, 5.794]], "Si": [[9.765, 6.669, 10.523], [2.533, 0.915, 4.961], [9.796, 3.687, 0.452]], "Ti": [[3.64, 5.005, 10.471], [3.989, 5.649, 6.063], [3.772, 9.448, 1.473], [9.662, 1.327, 4.139], [5.587, 8.527, 6.497], [2.72, 10.2, 7.965], [1.868, 2.096, 10.011], [6.563, 10.295, 0.699], [9.029, 8.5, 2.178], [7.912, 8.432, 8.807], [8.884, 3.868, 5.606]]}}, "run_times": ["melt and quench on the learned potential PET-MAD-S 1.6 (with VASP's single points, to correct its pressure), 6 runs (99 to 102 atoms): 7,117 to 8,362 s each on 4 vCPUs (AMD EPYC).", "r²SCAN+rVV10 relaxation in VASP, 6 runs (99 to 102 atoms): 370 to 2,966 s each on 16 vCPUs (AMD EPYC, Intel Xeon).", "r²SCAN response to a field in VASP, 4 runs (99 to 102 atoms): 1,689 to 2,673 s each on 16 vCPUs (AMD EPYC, Intel Xeon).", "r²SCAN+rVV10 force constants in VASP, 4 runs (99 to 102 atoms): 881 to 2,260 s each on 16 vCPUs (AMD EPYC, Intel Xeon).", "r²SCAN+rVV10 elastic constants in VASP, 6 runs (99 to 102 atoms): 1,069 to 3,431 s each on 16 vCPUs (AMD EPYC, Intel Xeon).", "HSE06 levels in VASP, 4 runs (99 to 102 atoms): 187 to 385 s each on 16 vCPUs (AMD EPYC, Intel Xeon).", "r²SCAN optical spectrum in VASP, 4 runs (99 to 102 atoms): 658 to 1,050 s each on 16 vCPUs (AMD EPYC, Intel Xeon)."]}